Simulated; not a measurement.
{"formula": "MgNi2Bi4", "space_group": "Cmcm", "property": "surface energy and work function", "of": {"face": "(0 0 1)", "termination": "2 Bi, with MgNi2 at 1.67 Å beneath it as cut"}, "method": {"name": "r²SCAN+rVV10 on a slab", "program": "dft", "known_error": "In our r²SCAN tests, work functions were 0.2 eV too low on average and up to 0.7 (37 faces of 16 crystals), and five elements' mean surface energies within 21% of measurement; compounds' are untested."}, "notes": ["The surface stress is rough: in our test on one face of a metal, it went from 0.8 to 1.9 N/m with the mesh and the thickness.", "Layers, chains or molecules can stay where the learned potential left them, with forces under the limit, so the outer atoms' moves are unsure.", "The cut breaks no bond between nearest neighbours.", "The slab is bare and stoichiometric. A learned potential (PET-OMat) chose its cut and starting positions, from which r²SCAN+rVV10 relaxed it. A reconstruction may have been missed, and no other thickness was tried.", "The values leave out spin–orbit coupling."], "structure": {"cell": {"a": 3.997, "b": 13.25, "c": 12.659}, "sites": [["Mg", "4c", 0, 0.2032, 0.25], ["Ni", "4c", 0, 0.0106, 0.25], ["Ni", "4c", 0, 0.3957, 0.25], ["Bi", "8f", 0, 0.1581, 0.6191], ["Bi", "8f", 0, 0.4358, 0.6173]], "relaxed_in": "r²SCAN+rVV10", "starting_structure": "a calculated one from the Open Quantum Materials Database", "slab": {"atoms": 14, "thickness_A": 12.7, "surface_cell": {"a": 4.0, "b": 6.92, "gamma": 73.2}}}, "values": {"surface_energy_J_per_m2": 0.3, "cleavage_energy_meV_per_A2": 37.9, "work_function_eV": 3.99, "tensile_surface_stress_averaged_over_directions_N_per_m": 0.5, "outer_atoms_move_out_from_slab_middle_A": {"Bi": 0.02}}, "ground_state": {"method": "r²SCAN+rVV10", "program": "dft", "energy_above_hull_meV_per_atom": 0, "magnetic_order": "none"}, "run_times": {"this_property": ["The learned potential PET-OMat, first guess at the structure, which DFT may not use (14 atoms): 9 s on 4 vCPUs (Intel Xeon).", "The learned potential PET-OMat, screening and relaxations of candidate slabs, 4 runs: from 72 s (at most 112 atoms, 1 face) to 3.5 min (at most 132 atoms, 1 face) on 16 vCPUs (Intel Xeon), summing to 9.3 min.", "r²SCAN+rVV10 relaxation in a fixed cell, 4 runs (cell with vacuum): from 38 s (14 atoms, 60 k-points, 6 steps) to 5.2 min (42 atoms, 20 k-points, 13 steps) on 16 vCPUs, summing to 10 min.", "r²SCAN+rVV10 single point, 7 runs: from 36 s (14 atoms, 112 k-points, cell with vacuum) to 3.4 min (42 atoms, 42 k-points, cell with vacuum) on 16 vCPUs (Intel Xeon), summing to 13 min.", "Together these used 8.8 vCPU-hours.", "These runs were for 4 cuts of its faces together."]}}